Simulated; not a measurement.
{"formula": "Gd3Fe4CmO12", "space_group": "Pm", "property": "effective masses", "method": {"name": "r²SCAN+U without spin–orbit coupling or phonons, as the bare bands' conductivity masses, averaged over each edge's carriers at 300 K", "program": "The DFT code and BoltzTraP2 26.3.1"}, "notes": ["A carrier's mass is the harmonic mean over directions.", "The distance to the next band is the least at one k-point, among the states within 0.1 eV of the edge.", "The masses are averaged over magnetic domains.", "A density-of-states mass is that of one band with both spins which would hold as many carriers.", "The moments are held in their order, which a real crystal may have lost at 300 K. Another order, even of nearly the same energy, can halve or double a heavy mass.", "These masses can depend strongly on the U, and with the same U two codes differed by a quarter in one of our tests. Real carriers in such a crystal may hop as small polarons, which are left out.", "In reality an actinide's 5f bands are much changed by spin–orbit coupling and by correlation, which are left out, so the figures for any edge that is made of them are only a rough guide.", "Coordinates of k are in the reciprocal axes of the conventional cell.", "The remaining notes are on the crystal's structure and ground state.", "Nearly all the compounds of Cm from which the hull is built are copies of like elements' compounds, so a missing competing phase is likelier than usual.", "In our tests on oxides, the gap in r²SCAN with a U missed measured ones by 0.5 eV on average, and was about as often too wide as too narrow.", "With spin–orbit coupling a gap in r²SCAN+U is usually too narrow, so it needn't be nearer the real one than the gap without.", "r²SCAN+U can choose the wrong magnetic order, or give one to a crystal that really has none."], "caution": "Some of these results are doubtful; see the notes after them.", "values": {"electron_mass_mₑ": 6.2, "electron_masses_by_direction_mₑ": {"along c": 3.1, "along b": 12, "along a": 12}, "electron_density_of_states_mass_mₑ": 4.8, "effective_density_of_conduction_states_at_300_K_per_cm3": 2.6e+20, "conduction_bottom_at": "zone-boundary point k = (0.5, 0.5, 0)", "distance_to_the_next_conduction_band_of_its_spin_eV": 0.01, "distance_to_the_conduction_bottom_of_the_other_spin_eV": 0.01, "hole_mass_mₑ": 6.3, "hole_masses_by_direction_mₑ": {"along b": 4.3, "at 8° from [101]": 7.0, "at 5° from [10−1]": 10}, "hole_density_of_states_mass_mₑ": 5.0, "effective_density_of_valence_states_at_300_K_per_cm3": 2.8e+20, "valence_top_at": "zone-boundary point k = (0, 0.5, 0.5)", "distance_to_the_next_valence_band_of_its_spin_eV": 0.01, "distance_to_the_valence_top_of_the_other_spin_eV": 0.13}, "structure": {"cell": {"a": 5.366, "b": 7.704, "c": 5.622, "beta": 89.95}, "sites": [["Gd", "1a", 0, 0, 0], ["Gd", "1a", 0.4674, 0, 0.5018], ["Gd", "1b", 0.5, 0.5, 0.6269], ["Fe", "2c", 0.4835, 0.2486, 0.064], ["Fe", "2c", 0.9832, 0.249, 0.5634], ["Cm", "1b", 0.9675, 0.5, 0.1238], ["O", "1a", 0.5879, 0, 0.0999], ["O", "1a", 0.8801, 0, 0.5979], ["O", "1b", 0.0867, 0.5, 0.5356], ["O", "1b", 0.3877, 0.5, 0.03], ["O", "2c", 0.1811, 0.1951, 0.2635], ["O", "2c", 0.2845, 0.1953, 0.7646], ["O", "2c", 0.679, 0.3023, 0.3667], ["O", "2c", 0.7835, 0.3003, 0.8622]], "relaxed_in": "r²SCAN+U (U = 2.5 eV on Fe)", "starting_structure": "a guess, made by putting other elements into another crystal's structure, with its cell estimated from like compounds, by learned potentials and a fit to DFT's volumes"}, "ground_state": {"method": "r²SCAN+U", "program": "dft", "energy_above_hull_meV_per_atom": 1, "magnetic_order": "ferrimagnetic", "kind_of_order_is_decided_in_this_method": false}, "notes_on_the_results": {"notes": ["HSE06 puts the valence top at zone-boundary point k = (0.5, 0.5, 0), so the holes' masses may differ from these.", "The remaining notes are on the crystal's structure and ground state.", "The magnetic order is undecided, since the lowest states are too close to rank with confidence."], "on_the_method": {"known_error": "We have no test on magnets or on bands as narrow as its electrons' and holes', whose masses depend strongly on the functional and the U, and whose real carriers often hop as small polarons."}}, "run_times": {"this_property": ["r²SCAN+U single point with band energies, 5 runs (20 atoms, 168 k-points, spin-polarised): from 2.9 min (bands at 320 k-points) to 6.5 min (bands at 291 k-points) on 16 vCPUs, summing to 23 min.", "BoltzTraP2, band interpolation and Boltzmann transport (20 atoms, 23 bands, 475 irreducible k-points): 15 s on 4 vCPUs (Intel Xeon).", "Together these used 6.2 vCPU-hours."]}}